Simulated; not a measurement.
{"formula": "Nb6GaC4", "space_group": "Cmcm", "property": "electric field gradients and quadrupole couplings", "method": {"name": "r²SCAN", "program": "dft", "known_error": "In our tests on 74 crystals, 83 quadrupole couplings of various elements lay typically 10% from the measured ones, and within 25% four times in five, though small ones can be far off."}, "notes": ["The gradients are for atoms at rest. Vzz is the tensor's principal value of largest size. A coupling is the size of eQVzz/h, for the isotope's tabulated quadrupole moment Q (Stone, IAEA, INDC(NDS)-0833, 2021). A site's number counts its element's sites in the structure's order."], "structure": {"cell": {"a": 3.243, "b": 10.608, "c": 16.601}, "sites": [["Nb", "4a", 0, 0, 0], ["Nb", "4c", 0, 0.1412, 0.25], ["Nb", "8f", 0, 0.2786, 0.58], ["Nb", "8f", 0, 0.4612, 0.1507], ["Ga", "4c", 0, 0.8336, 0.25], ["C", "8f", 0, 0.0889, 0.1229], ["C", "8f", 0, 0.3614, 0.0392]], "relaxed_in": "r²SCAN", "starting_structure": "a calculated one from the Alexandria database"}, "values": {"sites": {"Nb1": {"Vzz_1e21_V_per_m2": -8.06, "asymmetry": 0.06, "isotope": "93Nb", "quadrupole_coupling_size_MHz": 62.3, "highest_NQR_line_MHz": 10.4}, "Nb2": {"Vzz_1e21_V_per_m2": 8.89, "asymmetry": 0.51, "isotope": "93Nb", "quadrupole_coupling_size_MHz": 68.7, "highest_NQR_line_MHz": 11.2}, "Nb3": {"Vzz_1e21_V_per_m2": -3.12, "asymmetry": 0.76, "isotope": "93Nb", "quadrupole_coupling_size_MHz": 24.1, "highest_NQR_line_MHz": 3.82}, "Nb4": {"Vzz_1e21_V_per_m2": -4.94, "asymmetry": 0.61, "isotope": "93Nb", "quadrupole_coupling_size_MHz": 38.2, "highest_NQR_line_MHz": 6.18}, "Ga": {"Vzz_1e21_V_per_m2": -1.44, "asymmetry": 0.45, "Vzz_axis": "along b", "isotope": "69Ga", "quadrupole_coupling_size_MHz": 5.96, "highest_NQR_line_MHz": 3.08}, "C1": {"Vzz_1e21_V_per_m2": -0.25, "asymmetry": 0.27}, "C2": {"Vzz_1e21_V_per_m2": -0.96, "asymmetry": 0.18}}}, "ground_state": {"method": "r²SCAN", "program": "dft", "energy_above_hull_meV_per_atom": 19, "magnetic_order": "none"}, "notes_on_the_results": {"notes": ["By Löwdin's projections, Ga's p orbital along the axis of Vzz holds 0.84 electrons, and the two across it 0.83 each on average. These counts move charge from anions to cations, so they compare only between sites with like neighbours, and to about 0.03 electron. In our tests an imbalance of under 0.2 electron followed the gradient poorly.", "At Nb1, Nb2, Nb3, Nb4, C1 and C2, a coarser mesh of k-points may change the gradient by up to a quarter, or by 0.04 × 10²¹ V/m² where it is small."]}, "run_times": {"this_property": ["r²SCAN single point with electric field gradients, 2 runs (22 atoms): 16 s (300 k-points) and 31 s (640 k-points) on 16 vCPUs (AMD EPYC).", "r²SCAN single point (22 atoms, 300 k-points): 22 s on 16 vCPUs (AMD EPYC).", "Together these used 18 vCPU-minutes."]}}